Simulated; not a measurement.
{"formula": "ZrRu5Ga4", "space_group": "P4/mmm", "property": "orbital make-up of the electronic states", "method": {"name": "r²SCAN, with Löwdin's projections of the states", "program": "our DFT code", "known_error": "In our tests on 61 crystals, our DFT code and VASP agreed within 0.05 eV on a centre and 1 point on a share nine times in ten, but another choice of orbitals often changes a share by 10 to 60% of itself, and typically moves a centre by 0.1 eV, or by 0.3 for an early metal's d and 0.7 for a metal's p."}, "notes": ["Our DFT code projects the states on free atoms' orbitals, made orthogonal by Löwdin's method, and our own script averages over energy, so counts and shares are approximate.", "A shell's centre is the mean energy of the middle 80% of its filled states, over all its element's atoms, and its marks are the means around their 10% and 90% points. Its count includes its share of the bonds, so a formally empty shell has one too.", "Energies are from the Fermi level, and states are counted down to −12 eV, or −17 for Zr 4d, Ga 4s and Ga 4p. A shell may have gaps between its marks, so its centre is a mean and needn't be a level. Weight in a distant band can pull a mark far out, and the centre too.", "Densities of states are of both spins, and are converged to about 5%, except beside narrow peaks and in dips. Those at the Fermi level are averaged over about 0.1 eV, so beside a steep edge they take in its tail.", "The rest of the states lies in shells that aren't named, such as most elements' outer s, or in no orbital, as between the atoms. Most metals' empty p shells aren't projected on, so their neighbours' counts and shares take in part of that weight."], "caution": "The crystal's structure or ground state is in some doubt; see the notes after the results.", "structure": {"cell": {"a": 3.089, "c": 14.969}, "sites": [["Zr", "1a", 0, 0, 0], ["Ru", "1d", 0.5, 0.5, 0.5], ["Ru", "2h", 0.5, 0.5, 0.1105], ["Ru", "2h", 0.5, 0.5, 0.3048], ["Ga", "2g", 0, 0, 0.2076], ["Ga", "2g", 0, 0, 0.402]], "relaxed_in": "r²SCAN", "starting_structure": "a calculated one from the Alexandria database"}, "values": {"filled_shells": {"Zr 4d": {"electrons_per_atom": 2.9, "centre_eV": -2.71, "lower_mark_eV": -4.4, "upper_mark_eV": -1.0}, "Ru 4d": {"electrons_per_atom": 7.4, "centre_eV": -2.09, "lower_mark_eV": -4.6, "upper_mark_eV": -0.4}, "Ga 4s": {"electrons_per_atom": 1.0, "centre_eV": -7.35, "lower_mark_eV": -9.3, "upper_mark_eV": -4.2}, "Ga 4p": {"electrons_per_atom": 2.0, "centre_eV": -3.82, "lower_mark_eV": -7.7, "upper_mark_eV": -1.1}}, "states_at_the_fermi_level_per_eV_per_atom": 0.64, "mean_states_per_eV_per_atom_in_ranges_from_the_fermi_level": {"−1.5 to 0 eV": 1.13, "−0.3 to 0 eV": 0.91, "0 to 0.3 eV": 0.49, "0 to 1.5 eV": 0.31}, "shares_at_the_fermi_level_percent": {"Ru 4d": 81, "Ga 4p": 9, "Zr 4d": 3, "Ga 4s": 1, "the rest": 6}, "states_at_the_fermi_level_per_eV_per_atom_of_its_element": {"Zr 4d": 0.22, "Ru 4d": 1.03, "Ga 4s": 0.009, "Ga 4p": 0.15}}, "ground_state": {"method": "r²SCAN", "program": "our DFT code", "energy_above_hull_meV_per_atom": 73, "magnetic_order": "ferromagnetic", "kind_of_order_is_decided_in_this_method": false}, "notes_on_the_results": {"notes": ["Within 1.5 eV of the Fermi level the density of states, per eV and atom and averaged over about 0.1 eV, is highest (1.36) at −1.00 eV. It stays above half of that from −2.38 to −0.03 eV, which reaches beyond those 1.5 eV. Within 1.5 eV of the Fermi level it is lowest (0.20) at +0.85 eV.", "The remaining notes are on the crystal's structure and ground state.", "The magnetic order is undecided, since the lowest states are too close to rank with confidence. DFT often gives a metal weak moments that the real one lacks, so this one's may not be real.", "The ground state leaves out spin–orbit coupling, which is strong on Ru, and can change or remove the moments, and with them the order and any gap."]}, "run_times": {"this_property": ["Our DFT code, r²SCAN single point with density of states (10 atoms, 432 k-points, 2,205-point k-mesh for the density of states, spin-polarised): 93 s on 16 vCPUs (Intel Xeon)."]}}